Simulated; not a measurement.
{"reaction": "TaI3 → TaI2 + I", "what": "Loss of I from tantalum triiodide as a radical, in the gas", "about": "Each species is calculated as one uncharged molecule in vacuum, in its lowest form found, whatever its form in a real solid, liquid or vapour. Molecules are chosen to fill series, and some have never been made.", "series": ["Loss of I from MI3 as a radical, in the gas", "Loss of X from TaX3 as a radical, in the gas", "Loss of I from TaIₙ as a radical, in the gas"], "method": {"program": "The DFT code, in Gaussian basis sets, with all electrons and scalar relativity (X2C).", "structures": "Shapes, conformers and spins were searched with the learned potential OrbMol-v2. The lowest few of each spin were then relaxed in PBE0-D3(BJ), which also gave the harmonic vibrations. That used x2c-TZVPPall on C and H, and the energies' basis on other atoms.", "energies": "Single points on those structures, each with a search for lower electronic states, in x2c-TZVPPall (quadruple zeta from K on) with added diffuse functions, and with no counterpoise correction. Open shells are unrestricted, and so is a singlet where that lowers it. Each species has the spin that is lowest in ωB97M-V, which is the main method. ωB97M(2) is a double hybrid. Its second-order term can fail badly for a partly filled d shell, above all in the first row.", "CCSD(T)": "On restricted Hartree–Fock orbitals, in x2c-TZVPPall, plus MP2's change on going to x2c-QZVPPall with added diffuse functions. Hf to Hg instead have cc-pwCVTZ-PP and cc-pwCVQZ-PP, with core potentials. The valence is correlated, with any shells just under it, and the rest is frozen. It isn't extrapolated to a complete basis.", "thermal_terms": "An ideal gas at 1 bar, of rigid rotors with PBE0-D3(BJ)'s unscaled harmonic vibrations. The entropy of modes under about 100 cm⁻¹ is damped by Grimme's formula. Only one conformer counts, so entropies and free energies of floppy molecules are rough. All the methods share these terms, and the spin–orbit shift.", "charges_and_bond_orders": "Intrinsic charges and spin populations come from the DFT code's own form of intrinsic atomic orbitals, and bond orders are Wiberg–Mayer indices in similar orbitals.", "spin_orbit_coupling": "Its shift is that of self-consistent two-component PBE0, in a triple-zeta basis with spin–orbit core potentials on heavy atoms. A light degenerate radical has its first-order lowering instead, and a free F, Cl or Br atom has its hydride's shift plus that lowering (an atom's from the DFT code's built-in PBE atom)."}, "check_against_measurements": "On 30 measured transition metals' bond enthalpies (nearly all to F, Cl or methyl, and none of them to Zr or Hf), ωB97M-V is off by a mean of 18 kJ/mol (4.8%), and passes the marks that were set beforehand. Its changes between like molecules are 23% off, and 47 of the 49 clear ones have the right sign. The other methods' mean errors are PBE0-D3(BJ) 3.7%, r²SCAN-D4 6.2%, ωB97M(2) 5.3%, CCSD(T) 3.8% on 25. CCSD(T)'s leaves out 1 case with a free Cu atom or opposed spins, withheld by a rule made after this check showed that such values can be far off.", "check_of_the_search": "Of 139 random reactions that were searched again, with 2.5 times the effort and other random starts, 0 of 263 species and 2 of 32 saddles came out over 4 kJ/mol lower. The largest fall in a barrier was 41 kJ/mol (13%). The reaction enthalpies moved by a mean of 0.1 kJ/mol (0.04%). That leaves out 1 whose repeat hadn't ended.", "doubts": ["Some of these results are doubtful; see the notes after them."], "products_less_reactants": {"enthalpy_at_298_K_kJ_per_mol": {"ωB97M-V": 308.4, "PBE0-D3(BJ)": 317.9, "r²SCAN-D4": 321.3, "ωB97M(2)": 321.1, "CCSD(T)": 317.7}, "agreement": "The 5 values agree on its sign. They span 13 kJ/mol, or 4% of ωB97M-V's.", "its_parts_kJ_per_mol": {"ωB97M-V electronic energy": 336.6, "spin–orbit shift": -28.0, "PBE0-D3(BJ) zero-point energy": -1.6, "heating to 298 K": 1.4}, "PBE0-D3(BJ)_entropy_at_298_K_J_per_mol_K": 109, "ωB97M-V_Gibbs_energy_at_1_bar_kJ_per_mol": {"298 K": 276, "500 K": 253, "700 K": 230}, "D3(BJ)_dispersion's_part_of_PBE0's_value_kJ_per_mol": 9.1}, "the_broken_bond_in_PBE0-D3(BJ)": {"ligand": "I", "distances_Å": {"Ta–I": 2.622}, "bond_order": 1.11, "relaxed_force_constant_N_per_m": 153, "ligand's_intrinsic_charge_e": -0.24, "ligand's_Bader_charge_e": -0.48, "electronic_energy_to_part_the_unrelaxed_fragments_kJ_per_mol": 368, "their_relaxation_afterwards_kJ_per_mol": {"the rest": -22, "the ligand": 0}}, "ceilings_on_the_rate": {"method": "A rough ceiling, as no path was searched: the equilibrium constant, times the rate at which the two products would rejoin if every collision of hard spheres 5 Å across did so, and at most kT/h. A barrier to rejoining, a change of spin or the need to line up makes the real rate lower, perhaps by powers of ten. It's the forward rate alone, in the high-pressure limit, so a small molecule at a reactor's pressure can be far slower, and a surface far faster. The rates aren't checked against measurements, and an error of 10 kJ/mol changes one 8-fold at 300 °C. The methods share their entropies, whose error can be tenfold too, and isn't in the spread.", "200 °C": {"log10_of_the_rate_per_s": {"ωB97M-V": -18.7, "PBE0-D3(BJ)": -19.7, "r²SCAN-D4": -20.1, "ωB97M(2)": -20.1, "CCSD(T)": -19.7}, "spread_across_methods_in_powers_of_ten": 1.4, "in_ωB97M-V": {"set_by": "the products' parting", "ΔH_kJ_per_mol": 308, "log10_of_the_prefactor_of_exp(−ΔH/RT)_per_s": 15.4}}, "300 °C": {"log10_of_the_rate_per_s": {"ωB97M-V": -12.7, "PBE0-D3(BJ)": -13.6, "r²SCAN-D4": -13.9, "ωB97M(2)": -13.9, "CCSD(T)": -13.6}, "spread_across_methods_in_powers_of_ten": 1.2, "in_ωB97M-V": {"set_by": "the products' parting", "ΔH_kJ_per_mol": 308, "log10_of_the_prefactor_of_exp(−ΔH/RT)_per_s": 15.4}}, "400 °C": {"log10_of_the_rate_per_s": {"ωB97M-V": -8.5, "PBE0-D3(BJ)": -9.3, "r²SCAN-D4": -9.6, "ωB97M(2)": -9.5, "CCSD(T)": -9.3}, "spread_across_methods_in_powers_of_ten": 1.0, "in_ωB97M-V": {"set_by": "the products' parting", "ΔH_kJ_per_mol": 308, "log10_of_the_prefactor_of_exp(−ΔH/RT)_per_s": 15.4}}}, "species": [{"species": "TaI3", "name": "tantalum triiodide", "formula": "I3Ta", "spin": "triplet", "⟨S²⟩_in_ωB97M-V": 2.009, "spins_tried": ["singlet", "triplet"], "electronic_energies_of_other_low_spins_over_this_one_kJ_per_mol": {"broken-symmetry singlet (a mixture of spins, with ⟨S²⟩ = 0.77 in ωB97M-V)": {"ωB97M-V": 11.9, "PBE0-D3(BJ)": 19.5, "r²SCAN-D4": 11.2, "ωB97M(2)": 13.9}}, "starts_relaxed": {"by the learned potential": 34, "by DFT, until clearly higher": 10}, "in_PBE0-D3(BJ)": {"bonds_to_the_centre": [{"ligand": "I", "count": 1, "distances_Å": {"Ta–I": 2.602}, "bond_order": 1.16, "relaxed_force_constant_N_per_m": 197, "ligand's_intrinsic_charge_e": -0.2}, {"ligand": "I", "count": 2, "distances_Å": {"Ta–I": 2.622}, "bond_order": 1.11, "relaxed_force_constant_N_per_m": 153, "ligand's_intrinsic_charge_e": -0.24}], "angles_degrees": {"I–Ta–I": [111, 124]}, "centre's_charge_e": {"intrinsic": 0.68, "Bader": 1.42}, "centre's_intrinsic_spin_population": 2.06, "dipole_moment_D": 1.05, "highest_filled_level_eV": -5.64, "orbital_gap_eV": 2.37, "zero_point_energy_kJ_per_mol": 4.2, "entropy_at_298_K_J_per_mol_K": 410, "strongest_harmonic_infrared_bands_[cm⁻¹,km/mol]": [[199, 86], [236, 35]], "atoms_Å": "Ta 0.000 0.000 0.000; I 1.239 -1.534 -1.697; I -0.068 2.618 -0.140; I -1.343 -0.875 2.075"}}, {"species": "TaI2", "name": "tantalum diiodide", "formula": "I2Ta", "spin": "quartet", "⟨S²⟩_in_ωB97M-V": 3.763, "spins_tried": ["doublet", "quartet"], "electronic_energies_of_other_low_spins_over_this_one_kJ_per_mol": {"broken-symmetry doublet (a mixture of spins, with ⟨S²⟩ = 1.20 in ωB97M-V)": {"ωB97M-V": 7.8, "PBE0-D3(BJ)": 29.6, "r²SCAN-D4": 20.5, "ωB97M(2)": 23.4}}, "starts_relaxed": {"by the learned potential": 18, "by DFT, until clearly higher": 6}, "in_PBE0-D3(BJ)": {"bonds_to_the_centre": [{"ligand": "I", "count": 2, "distances_Å": {"Ta–I": 2.628}, "bond_order": 1.07, "relaxed_force_constant_N_per_m": 180, "ligand's_intrinsic_charge_e": -0.28}], "angles_degrees": {"I–Ta–I": [180]}, "centre's_charge_e": {"intrinsic": 0.56, "Bader": 1.06}, "centre's_intrinsic_spin_population": 3.17, "dipole_moment_D": 0.0, "highest_filled_level_eV": -5.99, "orbital_gap_eV": 3.08, "zero_point_energy_kJ_per_mol": 2.6, "entropy_at_298_K_J_per_mol_K": 338, "strongest_harmonic_infrared_bands_[cm⁻¹,km/mol]": [[230, 63]], "atoms_Å": "Ta 0.000 0.000 0.000; I 2.449 -0.059 0.952; I -2.449 0.060 -0.952"}}, {"species": "I", "name": "iodine atom", "formula": "I", "smiles": "[I]", "spin": "doublet", "⟨S²⟩_in_ωB97M-V": 0.753}], "notes_on_the_results": {"doubts": ["In ωB97M-V the broken-symmetry doublet (a mixture of spins, with ⟨S²⟩ = 1.20 in ωB97M-V) of TaI2 is only 8 kJ/mol higher, which is too little to be sure of its spin."]}, "run_times": ["search over shapes, conformers and spins, with the learned potential OrbMol-v2, 2 runs (3 to 4 atoms): 9 to 17 s each on 4 vCPUs (AMD EPYC).", "PBE0-D3(BJ) relaxations and vibrations, in the DFT code (4 atoms): 4,248 s on 8 vCPUs (AMD EPYC).", "single points in four functionals, with PBE0's charges and bond orders, in the DFT code, 2 runs (4 atoms): 213 to 297 s each on 8 vCPUs (AMD EPYC).", "PBE0-D3(BJ) relaxations and vibrations, in the DFT code, 2 runs (1 to 3 atoms): 6 to 4,219 s each on 4 vCPUs (AMD EPYC).", "single points in four functionals, with PBE0's charges and bond orders, in the DFT code, 3 runs (1 to 3 atoms): 7 to 914 s each on 4 vCPUs (AMD EPYC).", "PBE0 single points without and with spin–orbit coupling, in the DFT code, 3 runs (1 to 4 atoms): 4 to 82 s each on 4 vCPUs (AMD EPYC).", "CCSD(T) in a triple-zeta basis, and MP2 in a quadruple-zeta one, in the DFT code, 2 runs (3 to 4 atoms): 114 to 594 s each on 16 vCPUs (AMD EPYC).", "CCSD(T) in a triple-zeta basis, and MP2 in a quadruple-zeta one, in the DFT code (1 atoms): 5 s on 4 vCPUs (AMD EPYC).", "PBE0-D3(BJ) single points of the two unrelaxed fragments, in the DFT code (3 atoms): 60 s on 4 vCPUs (AMD EPYC)."]}